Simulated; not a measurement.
{"formula": "Li4Ga3Si3O12Cl", "space_group": "P-43n", "property": "refractive index and optical absorption", "method": {"name": "r²SCAN by independent particles, moved to HSE06's gap, without excitons, local fields, phonons or spin–orbit coupling", "program": "dft", "known_error": "In our tests on 54 crystals with direct gaps over 1.2 eV, it missed the refractive index measured below the gap by 3% on average, while Abbe numbers were about a quarter too high, and absorption near the edge was often only half the measured."}, "notes": ["The onsets share the error of HSE06's gap. In our tests on 19 crystals other than halides to which it gave over 6 eV, HSE06 missed the measured gap, mostly an edge of absorption, by 0.65 eV on average, and was usually too narrow.", "The remaining notes are on the crystal's structure and ground state.", "The gap in r²SCAN is typically 20 to 30% too narrow, by our tests."], "structure": {"cell": {"a": 8.495}, "sites": [["Li", "8e", 0.171, 0.171, 0.171], ["Ga", "6c", 0.25, 0.5, 0], ["Si", "6d", 0.25, 0, 0.5], ["O", "24i", 0.0998, 0.3739, 0.6453], ["Cl", "2a", 0, 0, 0]], "relaxed_in": "r²SCAN", "starting_structure": "a calculated one from the Materials Project"}, "values": {"refractive_index_at_long_wavelengths": 1.58, "electronic_permittivity": 2.48, "refractive_index_at_589_nm": 1.59, "abbe_number": 62, "onset_of_direct_absorption_at_1_per_μm_eV": 6.31, "onset_above_band_gap_eV": 0.06, "onset_of_direct_absorption_at_10_per_μm_eV": 7.24, "direct_absorption_at_589_nm_per_μm": 0, "efficiency_of_an_ideal_solar_cell_0.5_μm_thick_by_direct_absorption_percent": 0.0}, "ground_state": {"method": "r²SCAN", "program": "dft", "energy_above_hull_meV_per_atom": 5, "magnetic_order": "none"}, "notes_on_the_results": {"notes": ["Every transition is moved up by 1.00 eV, which makes the least direct gap 6.25 eV, as in HSE06. That is also its band gap.", "The transition across r²SCAN's least direct gap, at Γ, is allowed: its Kane energy 2|p|²/m is 1.82 eV, as a mean over polarisations. That is summed over the 6 transitions within about 0.03 eV of the lowest.", "Up to 13 eV, the mean ε₂, smoothed, has peaks of 1.9 at 9.6 eV and 3.1 at 12.7 eV."]}, "run_times": {"this_property": ["HSE06 single point with band energies (46 atoms, 3×3×3 k-mesh, bands at 3 k-points): 45 s on 32 vCPUs (AMD EPYC).", "r²SCAN single point with independent-particle optics, 2 runs (46 atoms, 32 k-points): 37 s (1 k-point for the optics, 85 empty bands) and 11 min (133 empty bands) on 4 vCPUs (AMD EPYC).", "Together these used 71 vCPU-minutes."]}}